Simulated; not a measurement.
{"film": "amorphous In–Ga oxide (In:Ga = 2:1)", "defect": "an oxygen vacancy", "method": "Plane-wave PAW DFT in VASP 6.6.1, with the potentials In_d, Ga_d_GW, Zn, O and H, at 450 eV, in a periodic amorphous cell of about 72 metal atoms, made self-consistent at the one k-point (¼, ¼, ¼). Each run begins with a rough one in PBEsol, which in a charged cell gives a BRMIX warning, as it starts from neutral atoms. Every run is a single point at a structure that r²SCAN relaxed in our DFT code, in a cell that a learned potential had quenched. A defect's structure is a minimum from a search about one site. It needn't be the lowest there, nor its charge the stable one. The cell has one defect for about 100 O, and a uniform background cancels any charge. Its O are matched to the perfect film's by the least movement, which also names any vacant site, and a distance from the defect is from the nearest of that site and its H. r²SCAN and LAK are meta-GGAs, and HSE06 is a screened hybrid. A quadrupole coupling, as NMR sees it, is C_Q = eQV_zz/h, where V_zz is the largest principal value in size of the electric field gradient at the nucleus, with the atoms at rest and no spin. η is that tensor's asymmetry, from 0 to 1, and near 1 the sign of C_Q means little. Q is 2.85783 for ²H, −25.58 for ¹⁷O, 772 for ¹¹⁵In, 107 for ⁷¹Ga and 122 for ⁶⁷Zn, in mb (Pyykkö, Mol. Phys. 116, 1328, 2018), the last good to 8%. The cores are frozen, so their polarisation is left out. The atoms described are any H, any hydroxyl's O, the nearest metal to any H on metal and, where electrons are trapped, the nearby metal or pair of metals whose spheres gain most s electrons in r²SCAN. Beside an H, those must also match the metals that hold the electrons in our DFT code. If that leaves no O or no metal, the most changed one is added, which is that within 4 Å whose 1s level the defect moves most, up or down. In, Ga and Zn count as bonded to O within 2.65, 2.35 and 2.5 Å, and to H within 2.45, 2.2 and 2.25, and H to O within 1.3.", "film's_making": "The film is modelled by 8 cubic, periodic and stoichiometric cells of 180 atoms, with no surface and no hydrogen of their own. A learned potential cooled each from a melt, at 10 K/ps from 1,900 to 700 K, at no pressure. r²SCAN relaxed the cells to zero pressure, though a cube keeps a shear stress of about 1 GPa, and aged them: it put a vacancy (neutral, and +2) or a proton at each O, or a hydride beside each metal atom, relaxed, undid that and relaxed again, and kept any form that was over 0.04 eV lower with no O–O or metal–metal bond. A wider search can still find lower ones. A sputtered or ALD film isn't made so, and its structure may differ.", "known_errors": "Against PySCF's r²SCAN with all electrons in 11 small molecules, the gradients at In, Ga and Zn were on average 10 to 12% too small with the usual potentials, and 2 to 4% with semicore ones, which free the next s and p shells. With either they were about 4% too small at O, and 3% too large at H. In four cells of amorphous InGaZnO₄, semicore potentials raised In's by 10%, Ga's by 9% and Zn's by 4%. No value here is corrected for that. In five defects' cells with the usual potentials, a cutoff of 600 eV or four k-points moved an element's in r²SCAN by under 1% on average. No larger cell was tried, and no second code has repeated a film.", "lab_check": "Against seven measured couplings of Zn, Ga and O in crystalline oxides and hydroxides, r²SCAN's median miss was 20%, which misses our bar of 15%, LAK's 20% and HSE06's 18%. r²SCAN's were 20 to 26% too small at three Ga, 43% at the one Zn, and up to 17% too large at three O. With semicore potentials, which we tried afterwards, its median miss was 18%. We found none at In or H, or in a film.", "series": "Quadrupole couplings: oxygen vacancies in amorphous In–Ga oxide (In:Ga = 2:1)", "cell": {"name": "cell 6, site 120", "atoms_with_no_defect": "In48 Ga24 O108", "side_Å": 13.28, "film's_density_g/cm³": 6.44}, "charge": "0", "metals_about_the_vacant_site_in_the_perfect_film": "In2Ga", "atoms_within_4_Å_of_the_defect_or_described_below,_by_their_numbers_in_this_cell,_xyz_in_Å": "the vacant site: 0.00 0.00 0.00; In 27: -0.12 1.91 0.02; In 26: 0.75 -0.77 1.75; Ga 71: -2.04 -0.72 -0.21; O 165: -1.16 -1.77 1.17; O 164: -2.23 1.15 -0.69; O 118: -0.03 0.79 2.92; O 97: -1.88 -1.81 -1.72; O 114: 1.67 2.43 1.08; O 119: 2.94 -0.36 1.22; O 140: -0.93 0.63 -3.28; O 88: 0.38 3.10 -1.57; In 23: 3.24 1.46 0.20; In 42: -0.43 -1.35 -3.30; O 80: -1.23 3.16 1.35; O 117: -3.55 -0.66 0.86; O 126: 1.17 -2.86 2.32; In 4: -1.80 1.83 2.89; O 176: 3.07 1.39 -1.92", "about_this_form": ["In r²SCAN this form's highest filled level lies over the conduction edge or within 0.3 eV of it, so in a larger cell the band may take its electrons."], "nuclei": [{"nucleus": "¹⁷O of atom 165", "is": "the most changed O within 4 Å", "neighbours_(and_how_many_O_each_metal_has)": "Ga at 1.95 Å (4 O), In at 2.23 Å (6 O), In at 2.24 Å (5 O), In at 2.35 Å (6 O)", "from_the_defect_Å": 2.42, "in_the_perfect_film": "Ga at 2.08 Å (5 O), In at 2.14 Å (6 O), In at 2.19 Å (6 O), In at 2.22 Å (6 O)", "moved_from_there_Å": 0.26, "in_the_perfect_film_in_r²SCAN": {"C_Q_MHz": 1.23, "η": 0.58}, "C_Q_MHz": {"r²SCAN": -2.39, "LAK": -2.24, "HSE06": -2.46}, "η": {"r²SCAN": 0.84, "LAK": 0.71, "HSE06": 0.84}}, {"nucleus": "¹¹⁵In of atom 27", "is": "a metal with a share of the trapped electrons", "neighbours": "O at 2.05, 2.13, 2.14 and 2.35 Å; nearest metal Ga at 3.27 Å", "from_the_defect_Å": 1.92, "in_the_perfect_film": "O at 2.02, 2.10, 2.11, 2.14 and 2.28 Å; nearest metal Ga at 3.16 Å", "moved_from_there_Å": 0.23, "s_electrons_gained_in_r²SCAN": 0.09, "in_the_perfect_film_in_r²SCAN": {"C_Q_MHz": -108, "η": 0.65}, "C_Q_MHz": {"r²SCAN": -103, "LAK": -107, "HSE06": -113}, "η": {"r²SCAN": 0.41, "LAK": 0.3, "HSE06": 0.34}}, {"nucleus": "¹¹⁵In of atom 26", "is": "a metal with a share of the trapped electrons", "neighbours": "O at 2.10, 2.21, 2.24, 2.29 and 2.37 Å; nearest metal Ga at 3.10 Å", "from_the_defect_Å": 2.06, "in_the_perfect_film": "O at 2.10, 2.15, 2.19, 2.22, 2.28 and 2.33 Å; nearest metal Ga at 3.07 Å", "moved_from_there_Å": 0.12, "s_electrons_gained_in_r²SCAN": 0.07, "in_the_perfect_film_in_r²SCAN": {"C_Q_MHz": 143, "η": 0.81}, "C_Q_MHz": {"r²SCAN": -128, "LAK": -121, "HSE06": -129}, "η": {"r²SCAN": 0.99, "LAK": 0.92, "HSE06": 0.96}}], "other_atoms_within_4_Å": {"columns": "the atom (and its neighbours), its distance from the defect in Å, C_Q in MHz in the perfect film in r²SCAN, the same here in r²SCAN, LAK and HSE06, and η here in r²SCAN", "rows": ["Ga 71 (4 O, was 5 O) 2.18 -18.3 21.5 21.5 22.1 0.38", "O 164 (In3Ga) 2.60 1.65 -3.34 -3.18 -3.38 0.53", "O 118 (In3) 3.03 5.08 5.33 4.86 5.56 0.18", "O 97 (InGa2) 3.13 5.91 6.11 5.72 6.34 0.45", "O 114 (In3) 3.14 5.94 6.00 5.53 6.31 0.52", "O 119 (In3Ga) 3.20 2.16 2.07 2.01 2.05 0.43", "O 140 (In3) 3.47 4.31 4.20 3.76 4.49 0.77", "O 88 (In3) 3.49 5.82 5.94 5.46 6.21 0.34", "In 23 (5 O) 3.55 236 228 224 239 0.50", "In 42 (5 O) 3.59 265 -264 -262 -278 0.85", "O 80 (In2Ga) 3.65 4.55 4.42 4.11 4.62 0.79", "O 117 (In2Ga) 3.71 4.51 4.23 3.93 4.44 0.42", "O 126 (In4) 3.86 1.89 -1.65 1.62 -1.74 0.96", "In 4 (5 O) 3.86 -175 -181 -181 -192 0.68", "O 176 (In2Ga) 3.87 3.78 3.72 3.39 3.91 0.62"]}, "run_times": ["r²SCAN ground state, with core levels and field gradients, in VASP, 2 runs (179 to 180 atoms): 430 to 545 s each on 16 vCPUs (AMD EPYC, Intel Xeon).", "LAK ground state, with core levels and field gradients, in VASP (179 atoms): 797 s on 16 vCPUs (Intel Xeon).", "HSE06 ground state, with core levels and field gradients, in VASP (179 atoms): 2,851 s on 16 vCPUs (Intel Xeon)."]}